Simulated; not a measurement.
{"formula": "Sr2Pt4GeAs3", "space_group": "P-4m2", "property": "relaxed structure and formation energy", "method": {"name": "r²SCAN", "program": "our DFT code", "known_error": "On compounds other than oxides and halides in our tests, it missed measured formation enthalpies by 0.06 eV per atom and volumes by 1.6% on average. Its competing phases and elements may have used any of our builds. Put on one zero, their energies agreed within 0.13 meV per atom in nine of ten, but about one magnetic run in fifty ended in another state."}, "notes": ["A learned potential took the relaxation's first steps, and DFT finished it. No distortion of lower symmetry was looked for, except any that an order of spins or orbitals brings, so the crystal may be unstable against one.", "The values with spin–orbit coupling rest on a further run, with no atom moved. All the others leave it out. In our tests on six compounds, our DFT code and VASP differed by 0.01 eV per atom on average in the coupling's effect on the formation energy.", "The hull is built from a list of measured and predicted phases of these elements, in the same method. Most of those were relaxed by a learned potential and then loosely by DFT, which in a few left the potential's cell as it was.", "In our tests the cohesive energies of 22 transition metals missed by 0.4 eV per atom on average, and a compound carries its elements' errors in proportion.", "The states at the Fermi level are averaged over about 0.1 eV.", "A label such as Pt1 counts that element's sites, in the structure's order.", "Our list of phases has no other structure of this formula, so none was compared."], "values": {"formation_energy_eV_per_atom": -0.829, "energy_above_hull_meV_per_atom": 82, "cohesive_energy_eV_per_atom": 4.71, "band_gap_eV": 0.0, "states_at_fermi_level_per_eV_per_atom": 0.53, "unenhanced_sommerfeld_coefficient_mJ_per_K2_per_mol_of_atoms": 1.26, "density_g_per_cm3": 10.45, "volume_Å3_per_atom": 19.9, "magnetic_order": "none", "formation_energy_with_spin_orbit_eV_per_atom": -0.809, "band_gap_with_spin_orbit_eV": 0.0, "states_at_fermi_level_with_spin_orbit_per_eV_per_atom": 0.51, "dimensions_of_bonding": 3, "is_polar": false, "nearest_neighbours_Å": {"Pt–As": 2.52, "Pt–Ge": 2.53, "Sr–Ge": 3.34}, "neighbours": {"Sr": "2 Ge at 3.34 Å, 6 As (2 at 3.34 and 4 at 3.39 Å) and 8 Pt (4 at 3.35 and 4 at 3.41 Å) [1 more As at 3.78 Å]", "Pt1 and Pt2": "4 As at 2.57 Å, 4 Pt at 3.16 Å and 4 Sr at 3.35 Å [PtAs₄ tetrahedron, angles 104 to 120°]", "Pt3": "3 As (1 at 2.52 and 2 at 2.53 Å), 2 Ge at 2.53 Å and 4 Sr at 3.41 Å", "Ge": "4 Pt at 2.53 Å and 4 Sr at 3.34 Å", "As1": "4 Pt at 2.53 Å and 4 Sr at 3.34 Å [distorted AsPt₄Sr₄ triangular dodecahedron]", "As2": "5 Pt (1 at 2.52 and 4 at 2.57 Å) and 4 Sr at 3.39 Å"}, "lowest_mixture_of_other_formulas": [{"formula": "SrPt4As6", "space_group": "C2/c", "share_of_atoms": 0.367, "formation_energy_eV_per_atom": -0.769, "structure_is_from": "the Materials Project"}, {"formula": "SrPtAs", "space_group": "I4_1md", "share_of_atoms": 0.3, "formation_energy_eV_per_atom": -1.164, "structure_is_from": "Alexandria"}, {"formula": "SrPt3Ge", "space_group": "Cmcm", "share_of_atoms": 0.167, "formation_energy_eV_per_atom": -0.825, "structure_is_by_analogy": true}, {"formula": "SrPt2Ge2", "space_group": "P2_1/c", "share_of_atoms": 0.167, "formation_energy_eV_per_atom": -0.858, "structure_is_by_analogy": true}], "energy_above_that_mixture_meV_per_atom": 82}, "structure": {"cell": {"a": 4.465, "c": 9.982}, "sites": [["Sr", "2g", 0, 0.5, 0.2507], ["Pt", "1a", 0, 0, 0], ["Pt", "1b", 0.5, 0.5, 0], ["Pt", "2g", 0, 0.5, 0.6195], ["Ge", "1c", 0.5, 0.5, 0.5], ["As", "1d", 0, 0, 0.5], ["As", "2g", 0, 0.5, 0.8718]], "relaxed_in": "r²SCAN", "before_relaxation": {"source": "a calculated one from the Alexandria database", "space_group": "P-4m2", "cell": {"a": 4.46, "c": 10.257}, "sites": [["Sr", "2g", 0, 0.5, 0.2483], ["Pt", "1a", 0, 0, 0], ["Pt", "1b", 0.5, 0.5, 0], ["Pt", "2g", 0, 0.5, 0.6234], ["Ge", "1c", 0.5, 0.5, 0.5], ["As", "1d", 0, 0, 0.5], ["As", "2g", 0, 0.5, 0.8698]]}}, "notes_on_the_results": {"notes": ["Through its 6 As, Sr shares faces with 2 Sr, edges with 2 Sr and 9 Pt, and corners with 8 Sr (Sr–As–Sr 124 to 138°) and 10 Pt. Through their 4 As, Pt1 and Pt2 each share edges with 4 Sr and 4 Pt, and corners with 8 Sr and 8 Pt (Pt–As–Pt 120°). Through its 3 As, Pt3 shares edges with 5 Sr, and corners with 2 Sr and 10 Pt (Pt–As–Pt 103 to 124°). That count leaves out Ge.", "The formation energy is relative to fcc Sr (ferromagnetic in r²SCAN, unlike the real metal; the moments lower that metal by about 8 meV per Sr atom), fcc Pt, diamond Ge and black As (not its usual form).", "No lower state came from starting with parallel or opposed spins."]}, "run_times": {"relaxation_and_ground_state": ["The learned potential PET-MAD, first guess at the structure, which DFT may not use (10 atoms): 10 s on 4 vCPUs (AMD EPYC).", "Our DFT code, r²SCAN single point, 9 runs (10 atoms): from 13 s (192 k-points, light settings) to 27 s (192 k-points, spin-polarised, light settings) on 4 vCPUs (AMD EPYC), summing to 3.0 min.", "Our DFT code, r²SCAN single point, 3 runs (20 atoms, spin-polarised, light settings): from 20 s (98 k-points) to 39 s (128 k-points) on 16 vCPUs (AMD EPYC), summing to 85 s.", "Our DFT code, r²SCAN relaxation (10 atoms, 196 k-points, 4 steps): 14 s on 16 vCPUs (AMD EPYC).", "Our DFT code, r²SCAN single point with band energies (10 atoms, 256 k-points, bands at 115 k-points): 19 s on 16 vCPUs (AMD EPYC).", "Our DFT code, r²SCAN single point with density of states (10 atoms, 147 k-points, 1,176-point k-mesh for the density of states): 16 s on 16 vCPUs (AMD EPYC).", "Our DFT code, r²SCAN+SOC single point with density of states (10 atoms, 147 k-points, 1,176-point k-mesh for the density of states): 31 s on 16 vCPUs (AMD EPYC).", "Together these used 57 vCPU-minutes."]}}